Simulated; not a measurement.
{"formula": "Ba5Sn2P6", "space_group": "Pbam", "property": "band gap under pressure", "method": {"name": "r²SCAN+rVV10, from cells of slightly less and more volume with the shape and atoms relaxed, at 0 K", "program": "dft", "known_error": "In our tests of r²SCAN on nine mostly stiff crystals without moments, the gap's dE/d ln V was on average 1.0 eV from the measured one and its dE/dP 7 meV per GPa, though a soft crystal's error per GPa can be many times that."}, "notes": ["The slopes leave out spin–orbit coupling, which can change them."], "caution": "Some of these results are doubtful; see the notes after them.", "values": {"gap_slope_with_pressure_meV_per_GPa": 4.2, "gap_slope_with_log_volume_eV": -0.18, "least_direct_gap_slope_with_log_volume_eV": -0.18, "hydrostatic_bulk_modulus_GPa": 42.8}, "structure": {"cell": {"a": 12.812, "b": 14.532, "c": 4.243}, "sites": [["Ba", "2a", 0, 0, 0], ["Ba", "4g", 0.1182, 0.2385, 0], ["Ba", "4g", 0.1241, 0.5707, 0], ["Sn", "4h", 0.2188, 0.8991, 0.5], ["P", "4g", 0.1426, 0.8128, 0], ["P", "4h", 0.085, 0.3971, 0.5], ["P", "4h", 0.1753, 0.0695, 0.5]], "relaxed_in": "r²SCAN+rVV10", "starting_structure": "a guess, made by putting other elements into another crystal's structure, and relaxing or resizing it with learned potentials"}, "ground_state": {"method": "r²SCAN+rVV10", "program": "dft", "energy_above_hull_meV_per_atom": 8, "band_gap_eV": 0.43, "band_gap_with_spin_orbit_eV": 0.42, "magnetic_order": "none"}, "notes_on_the_results": {"notes": ["With 2% less and more volume (steps of 0.02 in ln V), and the shape and atoms relaxed, the pressure changes by +0.90 and −0.81 GPa, which is a bulk modulus of 42.8 GPa. Each 1% of volume changes a by 0.31%, b by 0.35% and c by 0.34%.", "The r²SCAN+rVV10 gap changes by +2 meV when squeezed and by −5 meV when stretched, so dE/d ln V is −0.18 eV and dE/dP is 4.2 meV per GPa. The two sides differ, so that slope is rough.", "The gap stays direct, so the least direct gap has nearly the same slope.", "A slope of under 1 eV in the volume is within the method's error, so even its sign is unsure.", "The remaining notes are on the crystal's structure and ground state.", "In r²SCAN+rVV10, a gap as narrow as this crystal's is often half the real one, or less."]}, "run_times": {"this_property": ["r²SCAN+rVV10 relaxation in a fixed cell, 6 runs (26 atoms, 48 k-points): from 16 s (1 step) to 57 s (5 steps) on 16 vCPUs (AMD EPYC), summing to 3.1 min.", "r²SCAN+rVV10 single point with band energies, 3 runs (26 atoms, 32 k-points, bands at 21 k-points): 16 to 19 s each on 16 vCPUs (AMD EPYC), summing to 52 s.", "Together these used 64 vCPU-minutes."]}}